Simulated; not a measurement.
{"formula": "MnRh5Pt2", "space_group": "I4/mmm", "property": "Bader charges", "method": {"name": "r²SCAN, with Bader's analysis of the density", "program": "our DFT code", "known_error": "In our tests on over 100 crystals, our DFT code's and VASP's mean charges of an element differed by 0.01 e in the median, and by about 0.3 e at most, in perchlorates, where our DFT code's match a calculation with all the electrons."}, "notes": ["Sites are numbered by element in the order of the structure's list, and are given only where an element's atoms differ by 0.05 e or more.", "A Bader charge is not an oxidation state: in a salt it's usually smaller, and in an alloy it also counts how the atoms share the space.", "Our own script averages the atoms' charges, and gives any maximum of the density on a bond between two like atoms of a non-metal or metalloid to those atoms.", "Electrons between the atoms, as in an electride, count as an atom's unless the density has a maximum there.", "The values leave out spin–orbit coupling.", "The remaining notes are on the crystal's structure and ground state.", "r²SCAN can give a metal moments that are too large, or that the real one lacks, and can choose the wrong order."], "caution": "The crystal's structure or ground state is in some doubt; see the notes after the results.", "values": {"mean_charges_e": {"Mn": 0.92, "Rh": -0.1, "Pt": -0.21}, "charges_of_unlike_sites_e": {"Rh1": -0.23, "Rh2": -0.07}, "mean_basin_volumes_Å3": {"Mn": 9.7, "Rh": 14.3, "Pt": 15.6}}, "structure": {"cell": {"a": 3.831, "c": 15.361}, "sites": [["Mn", "2a", 0, 0, 0], ["Rh", "2b", 0, 0, 0.5], ["Rh", "8g", 0, 0.5, 0.1208], ["Pt", "4e", 0, 0, 0.2511]], "relaxed_in": "r²SCAN", "starting_structure": "a calculated one from the Alexandria database"}, "ground_state": {"method": "r²SCAN", "program": "our DFT code", "energy_above_hull_meV_per_atom": 91, "magnetic_order": "antiferromagnetic", "kind_of_order_is_decided_in_this_method": false}, "notes_on_the_results": {"notes": ["The remaining notes are on the crystal's structure and ground state.", "The magnetic order is undecided, since the lowest states are too close to rank with confidence."]}, "run_times": {"this_property": ["Our DFT code, r²SCAN single point with Bader charges (16 atoms, 400 k-points, spin-polarised): 58 s on 16 vCPUs (AMD EPYC)."]}}